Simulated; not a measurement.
{"subject": "A step of wet etching: the Si–C bond of Si(OH)₃–C₂H₅, attacked in water by OH⁻, with 3 further water molecules", "context": "The cluster is a free molecule that stands for one site of a low-k film, as made or after a plasma, with no lattice to hold it. The etchant is met in TMAH, KOH and ammonia baths. Clusters and etchants are crossed systematically, so this needn't be a workable etch, and one step's rate isn't a film's etch rate.", "cluster_smiles": "C[CH2:2][Si:1](O)(O)O", "etchant_smiles": "[OH-:3]", "numbered_atoms": "1 is the centre, 2 leaves it, and 3 or an atom like it attacks. Protons on N, O, S and halogens are free to move, so the names are of the starting forms.", "total_charge": -1, "method": {"search": "A learned potential (OrbMol-v2), with a correction for the solvent that we fitted to DFT, searched at random for the complexes, intermediates and saddles, with protons passing directly or by way of the other molecules. It kept only paths on which the named etchant breaks the named bond, though a water may bind the centre too, and which leave the cluster's other bonds whole. So an attack by another of the molecules, on another bond or on a capping group may be faster. Most of that search ran on a quicker network that we taught to copy the potential, which then refined the lowest. All structures are closed shells, so no path by way of radicals, or of the solid's own electrons and holes, was searched.", "structures_and_vibrations": "B3LYP-D4 in PySCF, in a C-PCM continuum of water with SMD's radii (but at least 2 Å for metals), then converged the lowest candidates, followed each saddle downhill to both its ends by relaxations in short steps, and gave the vibrations, by differences of its forces. Its basis is def2-SVP on H to F, and def2-TZVP on heavier atoms without the main groups' f functions, with diffuse functions on N, chalcogens and halogens. Every structure, vibration and energy here is from DFT or beyond. ", "energies": "Final energies are single points by PySCF, in the def2-TZVPD basis with density fitting, in SMD's continuum of water at 25 °C, with SMD18's radii for Br and I and at least 2 Å for each metal. Elements past Kr have def2's scalar-relativistic core potentials, and there is no other relativity, no spin–orbit coupling and no counterpoise correction. The second continuum is C-PCM, with 1.2 times the van der Waals radii (1.32 Å for H, and at least 2.4 Å for metals) and no surface tensions. The values in a vacuum are on the same structures. There most ions with two or more negative charges don't bind their last electrons, which only the basis holds in. CCSD(T) is a composite estimate of its basis limit in a vacuum, with ωB97M-V's solvation energy added: Hartree–Fock in quadruple zeta, MP2's correlation extrapolated from triple and quadruple zeta (both by PySCF), and Psi4's DLPNO-CCSD(T) less its local MP2 in triple zeta, with its normal cut-offs, but for a tight one on pairs and looser ones on triples. The bases are jun-cc-pV(n+d)Z for H, B to F and Al to Cl, cc-pwCVnZ for the d block, and aug-cc-pwCVnZ less its highest diffuse shell for the heavier p block, with core potentials from Cu on. The d block's outer cores and the heavier p block's d shells are correlated, and other cores are frozen. On 14 small reactions of ours, the local approximation was 0.014 eV (0.6% of their mean size) from canonical CCSD(T) on average, and at most 0.04 eV (3%), and bound every complex a little too weakly.", "charges_and_bond_orders": "Charges, Wiberg's bond orders (both in intrinsic atomic orbitals) and frontier levels are ωB97M-V's in SMD. Atoms are numbered by their lines in that point's own structure, and angles are in degrees.", "free_energies": "A free energy adds to each method's energy the zero-point and thermal terms of a rigid rotor and harmonic oscillator, with Grimme's free-rotor entropy for soft modes, at 1 mol/L. Each state is the lowest arrangement that was found for it, with no symmetry number or entropy of conformers, so values are for one bond. Changes of conformer and of hydrogen bonds, the moves of protons away from an intermediate's centre or within the reactants' and products' complexes, and a metal's uptake of water are all taken to be fast.", "barriers_and_rates": "The barrier is the largest rise in free energy along the path, from the separate reactants, their complex, or any intermediate that is reached before that rise's top. B3LYP-D4, with estimated thermal terms, judges which minima off the path are so reached. But where such a minimum seemed deep enough to raise the barrier, and its way in lay within about 30 kJ/mol of that top, ωB97M-V at 25 °C settles it for all methods. Every method's barrier is along the path that is lowest by ωB97M-V, which needn't be its own lowest. Rates are Eyring's, with no tunnelling or recrossing. The continuum is that of pure water at 25 °C at every temperature, which is a rough stand-in for a hot or concentrated bath, and its own entropy is counted in the energy. Bringing molecules together costs a gas's entropy here, so a barrier from the separate reactants probably grows too fast with temperature, by roughly 15 kJ/mol in 100 K, and these rates give no reliable activation energy."}, "known_errors": "These calculations missed their check against measurements, in every method. On 31 measured rates of molecules in water, ωB97M-V's barriers are 13 kJ/mol (17%) off on average, which is over a hundredfold in rate. It orders 49 of 53 clearly different pairs of molecules' rates rightly, but its differences are about as far off as the measured ones are large. Against 19 etch rates of Si, Ge and their compounds, each taken as one site's barrier, it's 27 kJ/mol (30%) off, and orders only 16 of 21 clear pairs rightly, so it doesn't predict selectivities. Its 22 activation energies are 30 kJ/mol (51%) too low on average. No molecule tested an oxidation, fluoride's attack on Si, or any bond of Si or Ge but Si–O, and nothing tested HfO₂, ZrO₂, a low-k film or any III–V compound but AlN. Water's own path also runs in such a bath, so a barrier above water's doesn't mean that this etchant slows the step. In our own tests, three new searches in place of the one, with an earlier and less thorough way of following them up, moved 102 barriers by 4 kJ/mol (6%) on average, 13 of them by over 10, and by at most 26. Converging and vibrating the structures again in a triple-zeta basis on every atom moved 21 smaller cases' barriers by 1.2 kJ/mol (1.4%) on average, and by at most 4. The forces leave out the grid's response. Adding it, on a finer grid, moved 34 structures' free energies by 0.3 kJ/mol on average (0.4% of a typical barrier), and by at most 3.", "separate_reactants": {"about": "The zero of every level is the cluster alone at 1 mol/L, and the etchant together with its waters at 1 mol/L, each in the continuum.", "cluster": {"centre": "Si3", "centre's_charge": 1.85, "centre's_neighbours": [{"atoms": "Si3–C2", "group": "CH₂(C), which leaves", "length_ang": 1.85, "bond_order": 0.78, "charge": -0.76}, {"atoms": "Si3–O4", "group": "OH", "length_ang": 1.651, "bond_order": 0.74, "charge": -0.92, "hydrogen_bonds_accepted": 0, "angle_from_the_leaving_atom": 114}, {"atoms": "Si3–O5", "group": "OH", "length_ang": 1.651, "bond_order": 0.75, "charge": -0.92, "hydrogen_bonds_accepted": 0, "angle_from_the_leaving_atom": 107}, {"atoms": "Si3–O6", "group": "OH", "length_ang": 1.65, "bond_order": 0.74, "charge": -0.91, "hydrogen_bonds_accepted": 0, "angle_from_the_leaving_atom": 114}], "highest_filled_eV": -10.55, "lowest_empty_eV": 0.738}, "etchant_with_its_waters": {"molecules": "OH⁻ + 3 H₂O", "highest_filled_eV": -9.85}}, "mechanism": "associative: the centre takes a new group, and the bond breaks afterwards", "lowest_path_found": [{"point": "the reactants' complex", "molecules": "SiC₂H₇O₃⁻ + 4 H₂O", "free_energy_at_25_C_kJ_per_mol": {"ωB97M-V": -1.8, "PBE0-D3(BJ)": -4.2, "r²SCAN-D4": -8.2, "LC-ωPBE-D3(BJ)": 3.5, "CCSD(T)": -2.1, "ωB97M-V in C-PCM": -5.7}, "energy_without_thermal_terms_by_ωB97M-V_kJ_per_mol": -74.6, "centre": "Si3", "centre's_charge": 1.78, "centre's_neighbours": [{"atoms": "Si3–C2", "group": "CH₂(C), which leaves", "length_ang": 1.871, "bond_order": 0.73, "charge": -0.74}, {"atoms": "Si3–O4", "group": "OH", "length_ang": 1.665, "bond_order": 0.73, "charge": -0.95, "hydrogen_bonds_accepted": 0, "angle_from_the_leaving_atom": 105}, {"atoms": "Si3–O5", "group": "O", "length_ang": 1.605, "bond_order": 0.93, "charge": -1.08, "hydrogen_bonds_accepted": 2, "angle_from_the_leaving_atom": 113}, {"atoms": "Si3–O6", "group": "OH", "length_ang": 1.677, "bond_order": 0.69, "charge": -0.96, "hydrogen_bonds_accepted": 0, "angle_from_the_leaving_atom": 109}]}, {"point": "saddle 1", "what": "Between the two ends of its descents, Si3–O9 forms.", "unstable_mode_per_cm": "195i", "that_mode_mostly_changes": ["Si3–O9"], "free_energy_at_25_C_kJ_per_mol": {"ωB97M-V": 49.7, "PBE0-D3(BJ)": 55.5, "r²SCAN-D4": 48.7, "LC-ωPBE-D3(BJ)": 58.0, "CCSD(T)": 52.8, "ωB97M-V in C-PCM": 48.9}, "energy_without_thermal_terms_by_ωB97M-V_kJ_per_mol": -26.0, "centre": "Si3", "centre's_charge": 1.79, "centre's_neighbours": [{"atoms": "Si3–C2", "group": "CH₂(C), which leaves", "length_ang": 1.872, "bond_order": 0.75, "charge": -0.73}, {"atoms": "Si3–O4", "group": "OH", "length_ang": 1.704, "bond_order": 0.64, "charge": -0.95, "hydrogen_bonds_accepted": 0, "angle_from_the_leaving_atom": 103}, {"atoms": "Si3–O5", "group": "OH", "length_ang": 1.673, "bond_order": 0.72, "charge": -0.92, "hydrogen_bonds_accepted": 0, "angle_from_the_leaving_atom": 116}, {"atoms": "Si3–O6", "group": "OH", "length_ang": 1.67, "bond_order": 0.72, "charge": -0.92, "hydrogen_bonds_accepted": 0, "angle_from_the_leaving_atom": 118}, {"atoms": "Si3–O9", "group": "OH", "length_ang": 2.33, "bond_order": 0.23, "charge": -0.9, "hydrogen_bonds_accepted": 2, "angle_from_the_leaving_atom": 85}]}, {"point": "intermediate 1", "what": "an adduct", "molecules": "SiC₂H₉O₄⁻ + 3 H₂O", "free_energy_at_25_C_kJ_per_mol": {"ωB97M-V": 37.5, "PBE0-D3(BJ)": 45.4, "r²SCAN-D4": 38.8, "LC-ωPBE-D3(BJ)": 46.4, "CCSD(T)": 38.1, "ωB97M-V in C-PCM": 35.3}, "energy_without_thermal_terms_by_ωB97M-V_kJ_per_mol": -47.1, "centre": "Si3", "centre's_charge": 1.76, "centre's_neighbours": [{"atoms": "Si3–C2", "group": "CH₂(C), which leaves", "length_ang": 1.892, "bond_order": 0.74, "charge": -0.71}, {"atoms": "Si3–O4", "group": "OH", "length_ang": 1.786, "bond_order": 0.56, "charge": -0.97, "hydrogen_bonds_accepted": 0, "angle_from_the_leaving_atom": 92}, {"atoms": "Si3–O5", "group": "OH", "length_ang": 1.719, "bond_order": 0.65, "charge": -0.89, "hydrogen_bonds_accepted": 1, "angle_from_the_leaving_atom": 118}, {"atoms": "Si3–O6", "group": "OH", "length_ang": 1.717, "bond_order": 0.65, "charge": -0.89, "hydrogen_bonds_accepted": 1, "angle_from_the_leaving_atom": 123}, {"atoms": "Si3–O10", "group": "OH", "length_ang": 1.821, "bond_order": 0.51, "charge": -0.91, "hydrogen_bonds_accepted": 1, "angle_from_the_leaving_atom": 93}]}, {"point": "saddle 2", "what": "Between the two ends of its descents, Si3–C2 breaks and H19 moves from O7 to C2.", "unstable_mode_per_cm": "1000i", "that_mode_mostly_changes": ["C2–H19", "O7–H19"], "free_energy_at_25_C_kJ_per_mol": {"ωB97M-V": 135.6, "PBE0-D3(BJ)": 135.7, "r²SCAN-D4": 126.5, "LC-ωPBE-D3(BJ)": 148.3, "CCSD(T)": 138.0, "ωB97M-V in C-PCM": 129.6}, "energy_without_thermal_terms_by_ωB97M-V_kJ_per_mol": 69.3, "centre": "Si3", "centre's_charge": 1.87, "centre's_neighbours": [{"atoms": "Si3–C2", "group": "CH₂(C), which leaves", "length_ang": 2.553, "bond_order": 0.23, "charge": -0.79}, {"atoms": "Si3–O4", "group": "OH", "length_ang": 1.691, "bond_order": 0.65, "charge": -0.9, "hydrogen_bonds_accepted": 1, "angle_from_the_leaving_atom": 173}, {"atoms": "Si3–O5", "group": "OH", "length_ang": 1.664, "bond_order": 0.72, "charge": -0.91, "hydrogen_bonds_accepted": 0, "angle_from_the_leaving_atom": 86}, {"atoms": "Si3–O6", "group": "OH", "length_ang": 1.672, "bond_order": 0.69, "charge": -0.88, "hydrogen_bonds_accepted": 1, "angle_from_the_leaving_atom": 85}, {"atoms": "Si3–O7", "group": "OH", "length_ang": 1.653, "bond_order": 0.72, "charge": -0.97, "hydrogen_bonds_accepted": 1, "angle_from_the_leaving_atom": 75}], "other_changing_bonds": [{"atoms": "C2–H19", "length_ang": 1.617, "bond_order": 0.25}, {"atoms": "O7–H19", "length_ang": 1.094, "bond_order": 0.55}]}, {"point": "the products' complex", "molecules": "SiH₃O₄⁻ + C₂H₆ + 3 H₂O", "free_energy_at_25_C_kJ_per_mol": {"ωB97M-V": -102.0, "PBE0-D3(BJ)": -95.2, "r²SCAN-D4": -106.9, "LC-ωPBE-D3(BJ)": -93.9, "CCSD(T)": -103.3, "ωB97M-V in C-PCM": -100.7}, "energy_without_thermal_terms_by_ωB97M-V_kJ_per_mol": -168.2, "centre": "Si3", "centre's_charge": 1.88, "centre's_neighbours": [{"atoms": "Si3–C2", "group": "CH₃(C), which leaves", "length_ang": 4.054, "bond_order": 0, "charge": -0.47}, {"atoms": "Si3–O4", "group": "OH", "length_ang": 1.653, "bond_order": 0.72, "charge": -0.96, "hydrogen_bonds_accepted": 0}, {"atoms": "Si3–O5", "group": "O", "length_ang": 1.583, "bond_order": 0.96, "charge": -1.09, "hydrogen_bonds_accepted": 2}, {"atoms": "Si3–O6", "group": "OH", "length_ang": 1.667, "bond_order": 0.69, "charge": -0.93, "hydrogen_bonds_accepted": 0}, {"atoms": "Si3–O7", "group": "OH", "length_ang": 1.664, "bond_order": 0.69, "charge": -0.94, "hydrogen_bonds_accepted": 0}]}], "barrier": {"at_25_C_kJ_per_mol": {"ωB97M-V": 137.4, "PBE0-D3(BJ)": 139.9, "r²SCAN-D4": 134.7, "LC-ωPBE-D3(BJ)": 148.3, "CCSD(T)": 140.2, "ωB97M-V in C-PCM": 135.2}, "range_over_the_methods_kJ_per_mol": 13.6, "that_range_as_percent_of_ωB97M-V's_barrier": 10, "by_ωB97M-V_it_runs": "from the reactants' complex to saddle 2", "its_parts_by_ωB97M-V_kJ_per_mol": {"energy_in_a_vacuum": 109.3, "the_continuum": 34.6, "zero_point_energy": -9.3, "thermal_enthalpy": -1.2, "minus_T_times_entropy": 3.9}, "the_same_rise_by_the_structures'_B3LYP-D4_kJ_per_mol": 167.2}, "rates": [{"celsius": 25, "barrier_by_ωB97M-V_kJ_per_mol": 137.4, "log10_of_the_rate_per_second_with_1_mol_per_L_of_etchant": {"ωB97M-V": -11.3, "PBE0-D3(BJ)": -11.7, "r²SCAN-D4": -10.8, "LC-ωPBE-D3(BJ)": -13.2, "CCSD(T)": -11.8, "ωB97M-V in C-PCM": -10.9}, "log10_of_the_dilute_rate_constant_from_the_separate_reactants_by_ωB97M-V_L_per_mol_s": -11.0}, {"celsius": 80, "barrier_by_ωB97M-V_kJ_per_mol": 146.6, "log10_of_the_rate_per_second_with_1_mol_per_L_of_etchant": {"ωB97M-V": -8.8, "PBE0-D3(BJ)": -8.8, "r²SCAN-D4": -7.5, "LC-ωPBE-D3(BJ)": -10.7, "CCSD(T)": -9.2, "ωB97M-V in C-PCM": -7.9}}], "net_reaction": {"about": "That bond's reaction with the neutral reagent, between separate molecules in the continuum with no explicit water, each at 1 mol/L but for water, which is pure. Against eight measured equilibria, ωB97M-V's net reactions are 28 kJ/mol (109%) too favourable for the four in which HF replaces a borate's OH, and 6 (47%) off on average for the rest.", "smiles": "CC[Si](O)(O)O + O >> CC + O[Si](O)(O)O", "free_energy_at_25_C_kJ_per_mol": {"ωB97M-V": -106.8, "PBE0-D3(BJ)": -101.6, "r²SCAN-D4": -111.6, "LC-ωPBE-D3(BJ)": -101.7, "CCSD(T)": -107.7, "ωB97M-V in C-PCM": -113.2}, "energy_without_thermal_terms_by_ωB97M-V_kJ_per_mol": -96.1}, "other_saddles_or_held_points": {"about": "These are the structures' own B3LYP-D4 energies, with no thermal terms, above the reactants' complex. None is on the paths above.", "list": [{"between": ["the products' complex", "an intermediate with the bond broken and nothing in its place"], "is_a_saddle": true, "energy_kJ_per_mol": 88.4, "changing_bonds_ang": ["Si–O 3.03"]}, {"between": ["the reactants' complex", "an intermediate with the bond broken and nothing in its place"], "is_a_saddle": true, "energy_kJ_per_mol": 203.5, "changing_bonds_ang": ["C–Si 2.14", "C–H 1.25", "O–H 1.49"]}]}, "starts_in_the_search": 7706, "series": ["Si(OH)₃ bound to an organic group, in which what changes is the group that leaves", "Si(OH)₃–C₂H₅ with each etchant"], "structures_ang": {"the separate cluster": ["C 0.640 1.720 -0.359", "C -0.434 0.664 -0.672", "Si -0.291 -0.899 0.307", "O -0.434 -0.674 1.936", "O 1.170 -1.565 -0.078", "O -1.525 -1.962 0.047", "H 0.486 2.636 -0.952", "H 0.624 2.011 0.705", "H 1.652 1.346 -0.582", "H -1.442 1.075 -0.488", "H -0.408 0.397 -1.744", "H 0.178 -0.059 2.366", "H 1.438 -2.386 0.362", "H -1.655 -2.305 -0.849"], "the reactants' complex": ["C -1.124 -0.660 2.519", "C -1.747 -0.972 1.148", "Si -0.638 -0.584 -0.307", "O -1.461 -1.123 -1.650", "O -0.223 0.963 -0.395", "O 0.715 -1.572 -0.228", "O 2.664 -0.577 1.506", "O 1.504 1.869 1.302", "O -0.363 -0.209 -4.033", "O 0.572 1.930 -2.655", "H -1.805 -0.910 3.349", "H -0.870 0.408 2.613", "H -0.192 -1.228 2.677", "H -2.690 -0.408 1.025", "H -2.028 -2.040 1.096", "H -1.086 -0.859 -2.524", "H 2.289 0.343 1.531", "H 1.425 -1.268 0.382", "H 2.517 -0.931 2.396", "H 0.793 1.534 0.650", "H 1.018 2.115 2.103", "H 0.026 0.608 -3.623", "H 0.399 -0.739 -4.312", "H 0.251 1.579 -1.749", "H 0.054 2.731 -2.820"], "saddle 1": ["C -2.294 -0.008 0.570", "C -0.991 0.799 0.444", "Si 0.306 0.338 1.713", "O -0.370 0.914 3.167", "O 1.690 1.277 1.736", "O 0.363 -1.241 2.253", "O 1.830 1.148 -1.950", "O -0.059 -0.263 -3.489", "O 1.425 -0.626 -0.088", "O -0.079 -2.222 -1.481", "H -2.124 -1.082 0.393", "H -2.735 0.087 1.576", "H -3.052 0.329 -0.156", "H -1.209 1.872 0.603", "H -0.593 0.716 -0.577", "H -0.480 1.874 3.208", "H 2.240 1.103 0.956", "H 0.702 -1.824 1.558", "H -0.163 -1.004 -2.850", "H 1.467 1.978 -1.606", "H 0.591 0.321 -3.037", "H 2.255 -1.055 0.168", "H 1.698 0.472 -1.199", "H 0.507 -1.626 -0.896", "H -0.926 -2.277 -1.015"], "intermediate 1": ["C 3.054 0.991 0.603", "C 2.275 0.683 -0.688", "Si 0.421 0.454 -0.385", "O 0.095 2.182 -0.701", "O -0.549 -0.025 -1.721", "O -0.304 0.652 1.159", "O -3.080 0.964 0.896", "O -2.926 -1.214 -0.920", "O -1.453 -2.799 0.846", "O 0.598 -1.303 0.059", "H 4.134 1.117 0.417", "H 2.943 0.182 1.344", "H 2.694 1.917 1.080", "H 2.430 1.500 -1.413", "H 2.688 -0.229 -1.153", "H -0.768 2.473 -0.375", "H -0.808 0.750 -2.243", "H -0.291 -0.166 1.676", "H -2.112 0.957 1.066", "H -3.185 0.224 0.259", "H -2.107 -0.808 -1.294", "H -2.563 -1.857 -0.268", "H -1.606 -2.596 1.781", "H -0.661 -2.241 0.583", "H 1.082 -1.807 -0.609"], "saddle 2": ["C -2.642 1.145 0.031", "C -1.670 1.235 1.217", "Si 0.725 0.384 0.979", "O 2.232 -0.366 0.807", "O 1.053 1.280 2.341", "O 0.735 1.256 -0.448", "O -0.212 -0.973 1.100", "O -0.369 -2.836 -0.847", "O 2.354 -2.276 -1.219", "O 1.787 0.043 -2.759", "H -3.069 0.130 -0.069", "H -2.137 1.356 -0.930", "H -3.503 1.843 0.084", "H -1.298 2.275 1.304", "H -2.217 1.056 2.166", "H 2.992 0.229 0.733", "H 0.311 1.821 2.647", "H -0.068 1.770 -0.615", "H -1.026 -0.248 1.197", "H -0.363 -2.133 -0.143", "H -0.887 -2.457 -1.573", "H 2.397 -1.647 -0.462", "H 1.425 -2.599 -1.182", "H 1.407 0.528 -1.995", "H 2.040 -0.819 -2.363"], "the products' complex": ["C 0.981 -1.858 -0.640", "C -0.389 -2.317 -1.137", "Si -1.436 1.382 0.153", "O -0.631 1.454 -1.290", "O -0.531 1.022 1.401", "O -2.704 0.335 -0.121", "O -2.200 2.835 0.424", "O -0.766 -1.313 2.606", "O 2.037 1.334 1.472", "O 2.087 1.794 -1.192", "H 1.691 -1.734 -1.474", "H 0.912 -0.893 -0.116", "H 1.418 -2.586 0.063", "H -0.825 -1.589 -1.841", "H -0.330 -3.286 -1.658", "H 0.345 1.614 -1.267", "H -1.100 -2.436 -0.302", "H -2.461 -0.552 -0.423", "H -2.744 3.182 -0.299", "H -0.691 -0.433 2.125", "H -0.657 -1.979 1.912", "H 2.411 0.469 1.697", "H 1.028 1.197 1.464", "H 2.367 2.710 -1.341", "H 2.188 1.647 -0.214"]}, "run_times": ["search by a learned potential (OrbMol-v2) plus a model of solvation (25 atoms): 777 s on 32 vCPUs (AMD EPYC).", "convergence of saddles, with the descents to their ends, by B3LYP-D4 in C-PCM water, in PySCF, 4 runs (25 atoms): 476 to 740 s each on 8 vCPUs (AMD EPYC, Intel Xeon).", "relaxation of the lowest candidates by B3LYP-D4 in C-PCM water, in PySCF, 3 runs (25 atoms): 307 to 560 s each on 8 vCPUs (AMD EPYC, Intel Xeon).", "vibrations by B3LYP-D4 in C-PCM water, in PySCF, 5 runs (25 atoms): 515 to 646 s each on 16 vCPUs (AMD EPYC, Intel Xeon).", "def2-TZVPD single points in PySCF, in four functionals in SMD water, and in ωB97M-V also in C-PCM and a vacuum, 11 runs (3 to 25 atoms): 18 to 896 s each on 4 vCPUs (AMD EPYC, Intel Xeon).", "search by a learned potential (OrbMol-v2) plus a model of solvation, 2 runs (11 to 14 atoms): 41 to 298 s each on 16 vCPUs (AMD EPYC).", "relaxation of the lowest candidates by B3LYP-D4 in C-PCM water, in PySCF, 5 runs (3 to 14 atoms): 17 to 283 s each on 4 vCPUs (AMD EPYC).", "vibrations by B3LYP-D4 in C-PCM water, in PySCF, 5 runs (3 to 14 atoms): 7 to 246 s each on 4 vCPUs (AMD EPYC, Intel Xeon).", "search by a learned potential (OrbMol-v2) plus a model of solvation, 3 runs (3 to 9 atoms): 10 to 208 s each on 4 vCPUs (AMD EPYC)."]}